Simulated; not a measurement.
{"formula": "HfRu2Al10", "space_group": "Cmcm", "property": "optical response and colour of a metal", "method": {"name": "r²SCAN", "program": "dft", "known_error": "In our tests on 21 metals, its reflectance near 633 nm missed the measured one by 4 percentage points in the median, but by 19 to 28 in copper, TiN and AuAl₂, and in an earlier test by 38 in VN."}, "notes": ["The spectrum is that of independent particles, without local fields or spin–orbit coupling. The free electrons' damping isn't calculated, but taken as 0.1 eV. The transitions between bands are smeared by 0.1 eV, and their lifetimes, which would smooth peaks and dips, are left out.", "A reflectance is a flat surface's at normal incidence, and the colour is that of its mirror reflection in daylight. They and ε are means over polarisations. The film is free-standing and has that mean ε, and the sunlight is AM1.5G. The sphere is far smaller than the wavelength, and a value for a range is a mean over photon energy.", "The lowest plasmon is taken as the first energy at which ε₁ rises through zero with an ε₂ under 2, or under 5 if that zero is sharp. The strongest peak of energy loss can lie far higher. Over 8 eV ε₁ often grazes zero, so the plasmon can be many eV wide, and another zero could have counted. Its energy hasn't been tested against measurement."], "values": {"unscreened_plasma_energy_of_free_electrons_eV": 1.96, "least_unscreened_plasma_energy_over_polarisations_eV": 1.85, "polarisation_of_plasmon_and_onset": "along a", "lowest_plasmon_eV": 17.97, "interband_onset_eV": null, "reflectance_percent": {"450 nm": 54, "550 nm": 54, "633 nm": 55, "650 nm": 55}, "permittivity_at_633_nm": {"ε1": 6.3, "ε2": 26}, "interband_ε2": {"0.5 eV": 53, "0.75 eV": 58, "1 eV": 45, "1.25 eV": 32, "1.5 eV": 28, "2 eV": 26, "3 eV": 20, "5 eV": 14}, "colour_CIELAB": {"L*": 79, "a*": 1, "b*": 1, "C*": 1}, "sunlight_absorbed_by_an_opaque_piece_percent": 43, "daylight_through_a_10_nm_film_percent": 18, "width_of_hyperbolic_range_eV": 0.0, "absorption_of_a_small_sphere_in_water_um2_per_um3": {"400 to 700 nm": 10, "700 to 1350 nm": 4.0}, "mean_interband_ε2_from_800_to_2500_nm": 43}, "structure": {"cell": {"a": 8.918, "b": 10.069, "c": 8.99}, "sites": [["Hf", "4c", 0, 0.1325, 0.25], ["Ru", "8d", 0.25, 0.25, 0], ["Al", "8e", 0.2246, 0, 0], ["Al", "8f", 0, 0.1459, 0.5984], ["Al", "8f", 0, 0.3736, 0.0461], ["Al", "8g", 0.1514, 0.6313, 0.25], ["Al", "8g", 0.2198, 0.3651, 0.25]], "relaxed_in": "r²SCAN", "starting_structure": "a calculated one from the Alexandria database"}, "ground_state": {"method": "r²SCAN", "program": "dft", "energy_above_hull_meV_per_atom": 30, "magnetic_order": "none"}, "notes_on_the_results": {"notes": ["The free electrons' plasma energy is 1.96 eV (2.1 along a, 1.9 along b and 1.8 along c). The plasmon is given for light polarised along a, where the crystal conducts best. That polarisation's ε₁ first rises through zero at 0.31 eV, but with an ε₂ of 77 that is too damped to count as a plasmon. The lowest zero that is sharp, or has little loss, is the plasmon at 17.97 eV.", "For light polarised along a, the ε₂ of the transitions between bands is already over 1 at 0.3 eV, the lowest energy that is looked at, so no onset is given. A clear window, in which it stays under 1 just above the plasmon, is looked for only where the plasmon lies under 5 eV.", "At 633 nm, by axis, ε is −0.74 + 27i along a, 11 + 26i along b and 8.6 + 26i along c. Depending on the polarisation, it reflects 59% along a, 53% along b and 54% along c, a contrast of 6 points.", "The absorption of a small sphere of it in water has no strong, clear peak between 0.5 and 5 eV, but rises to 40 μm² per μm³ by 5 eV. The sphere's plasmon needs ε₁ near −3.5 and a small ε₂.", "From 2.76 eV to 3.46 eV, ε₁ is negative for one polarisation and positive for another, and that is the widest of several such stretches. But to count as hyperbolic it has to be larger in size than ε₂ in both, and no such range is 0.05 eV wide. Within that stretch it comes nearest at 3.24 eV, where ε is −0.75 + 18i along a, 0.88 + 21i along b and 0.48 + 20i along c."]}, "run_times": {"this_property": ["r²SCAN single point with independent-particle optics (26 atoms, 150 k-points, 75-point k-mesh for the optics, 241 bands, k·p interpolation between the k-points): 63 s on 16 vCPUs (AMD EPYC)."]}}